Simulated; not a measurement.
{"material": "amorphous Hf₅₀Mg₂₈Zr₂₂ oxide", "nominal_atomic_percent": {"Hf": 18.38, "Mg": 10.29, "O": 63.24, "Zr": 8.09}, "how_its_cells_were_made": "The learned potential PET-MAD-S 1.6 cooled 6 melts of about 99 atoms (starting temperature 4100 to 4500 K) at 94 to 270 K/ps, with its pressure corrected to DFT's, to 45% of their starting temperature, and then to 300 K in a few ps. VASP, in r²SCAN+rVV10 without spin, then relaxed each glass's atoms and volume at 0 K. Springs kept the hot anions from pairing. So fast a quench leaves more disorder than a real glass has, and the composition may really crystallise or unmix.", "cell": "Number 5 of 6. One cell's values scatter about the glass's.", "atoms_in_the_cell": {"Hf": 19, "Mg": 11, "O": 65, "Zr": 8}, "structure": {"method": "A learned potential's quench, last relaxed in r²SCAN+rVV10 by our DFT code.", "cubic_cell_side_angstrom": 10.675, "positions_angstrom": {"Hf": [[5.32, 7.83, 0.84], [6.67, 3.29, 1.27], [5.56, 1.83, 7.27], [4.85, 2.57, 3.91], [9.22, 6.9, 7.4], [7.67, 9.92, 7.05], [0.06, 9.18, 0.56], [2.57, 7.58, 9.65], [7.46, 4.43, 6.26], [2.25, 0.49, 5.83], [6.63, 0.03, 2.62], [2.21, 3.99, 4.41], [10.07, 10.1, 4.48], [6.66, 0.43, 10.1], [2.33, 8.79, 2.76], [9.81, 1.52, 0.31], [5.01, 9.57, 5.12], [4.7, 6.04, 3.6], [10.21, 2.41, 6.24]], "Mg": [[7.72, 1.6, 4.77], [5.44, 6.75, 6.59], [1.65, 1.42, 1.91], [8.03, 8.58, 9.94], [10.48, 6.3, 4.63], [0.23, 9.75, 7.89], [8.13, 3.17, 9.03], [3.92, 0.31, 0.57], [4.57, 9.54, 8.39], [1.12, 5.95, 2.05], [9.67, 3.67, 3.0]], "O": [[1.79, 5.97, 8.73], [8.9, 10.37, 10.55], [9.08, 8.79, 8.13], [3.78, 2.78, 7.69], [2.76, 10.51, 2.0], [4.19, 4.36, 4.78], [9.1, 6.87, 3.09], [6.22, 2.86, 5.56], [10.01, 2.97, 9.71], [6.39, 6.67, 2.36], [0.49, 4.75, 3.63], [3.16, 8.23, 7.78], [2.3, 5.68, 5.78], [2.89, 2.09, 0.31], [8.78, 5.92, 5.6], [4.23, 7.44, 5.12], [7.54, 4.58, 10.45], [0.28, 7.05, 6.53], [2.95, 5.42, 2.8], [0.8, 0.46, 0.04], [6.47, 0.38, 5.86], [6.54, 9.52, 0.9], [6.43, 8.98, 3.74], [0.26, 9.64, 2.65], [4.01, 9.06, 10.36], [2.94, 9.56, 4.7], [10.48, 2.2, 2.0], [2.89, 2.8, 2.78], [6.22, 8.54, 6.46], [5.62, 1.18, 1.07], [6.43, 3.61, 8.01], [4.29, 6.43, 10.46], [1.3, 7.49, 3.99], [9.21, 0.56, 6.29], [9.01, 3.6, 7.32], [4.98, 0.43, 3.72], [8.46, 0.17, 3.53], [0.94, 8.76, 9.43], [6.85, 7.0, 10.37], [5.11, 3.84, 10.57], [5.17, 4.1, 2.47], [0.84, 9.51, 6.02], [7.78, 2.01, 0.08], [3.25, 2.04, 5.08], [1.33, 0.83, 7.67], [6.78, 2.09, 3.06], [9.29, 7.85, 0.55], [1.69, 3.47, 8.87], [8.0, 4.35, 2.29], [4.09, 7.83, 2.46], [4.13, 0.05, 6.76], [1.25, 3.43, 6.18], [7.17, 6.05, 7.62], [4.48, 5.58, 7.82], [1.92, 4.96, 0.48], [6.59, 9.46, 8.84], [10.17, 5.25, 1.01], [9.67, 5.96, 9.01], [6.34, 5.83, 4.98], [0.58, 1.14, 4.75], [4.71, 0.8, 9.23], [8.99, 3.09, 4.84], [7.28, 1.15, 8.23], [1.59, 7.8, 1.05], [8.74, 8.72, 5.41]], "Zr": [[2.73, 4.64, 7.47], [8.34, 6.09, 1.15], [7.63, 7.33, 4.25], [2.61, 1.78, 9.01], [5.89, 5.35, 9.35], [0.33, 4.77, 9.87], [3.46, 3.99, 1.14], [2.13, 7.73, 5.9]]}}, "density": {"method": "The volume that VASP's r²SCAN+rVV10 gave after the learned potential's quench.", "known_error": "It was 4% from the measured density (root mean square) in 45 oxide glasses and dense films.", "g_per_cm3": 7.41}, "thermal_conductivity": {"method": "Calculated by the harmonic theory of Allen and Feldman, in r²SCAN+rVV10 without spin, by our plane-wave PAW DFT code. That relaxed the cell's atoms again at its volume, to 0.003 eV/Å, and found its force constants by perturbation theory, at 500 eV and Γ. They were interpolated to 4×4×4 wavevectors, with the long-ranged forces of the Born charges. A mode's diffusivity sums its couplings to the others by the heat flux, and we gave that sum's delta function a Gaussian's standard deviation of 1.2 meV, which is four spacings of the lower half of the modes. The modes have Bose–Einstein statistics, and the structure is frozen at every temperature. Anharmonicity, the long free paths of sound waves, any electrons' heat and a film's interfaces are left out.", "known_error": "It usually reads low, and it failed its check on films. For about 55 bulk oxide glasses at room temperature, it gave a median 0.8 of the measured value, and 0.65 to 1.1 for eight in ten. About a quarter of those were measured as diffusivities, which we multiplied by our own heat capacities. For 19 oxide and nitride films the median was 0.8 too, but that range was 0.5 to 1.6, and it predicted the changes between one laboratory's films no better than assuming none. In–Zn and In–Ga–Zn oxides read 0.45 to 0.75, and no oxide of Hf or Zr could be checked. Other temperatures are nearly unchecked, and the cold values can be much lower still, as Si₃N₄'s was at 100 K.", "at_300_k_w_per_m_k": 0.949, "along_x_y_and_z_at_300_k_w_per_m_k": [0.961, 0.957, 0.93], "by_temperature_w_per_m_k": {"100 K": 0.438, "150 K": 0.631, "200 K": 0.776, "250 K": 0.878, "300 K": 0.949, "400 K": 1.04, "500 K": 1.08, "600 K": 1.11}}, "dielectric_response": {"method": "Perturbation theory in r²SCAN+rVV10 by our DFT code, on a shifted 2×2×2 mesh, with the ions' part from the harmonic modes at Γ. One soft mode can dominate that part in a cell.", "known_error": "These weren't themselves checked against measurements. In 356 oxide cells both constants were a median 2% above those of a method in VASP, whose static constant erred by about 25% against measured oxides. That one was 1.6 to 1.8 times too high for five of nine films with much La or Zr, and only 0.4 to 0.6 of the four highest measured constants, those of Nb₂O₅, SrTa₂O₆, LaLuO₃ and a bismuth borate.", "electronic_dielectric_constant": 4.2, "static_dielectric_constant": 20.7, "mean_born_charges_e": {"Hf": 4.85, "Mg": 2.16, "O": -2.41, "Zr": 5.08}}, "notes_on_the_results": {"remarks": ["1 of the 6 melts showed Bragg peaks at first, and ended amorphous only when cooled again, faster."]}, "run_times": ["r²SCAN+rVV10 relaxation, perturbation theory with a field and Allen–Feldman sums in our DFT code (103 atoms): 721 s on 16 vCPUs (AMD EPYC)."]}